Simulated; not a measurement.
{"formula": "Ca3Th2PuP6", "space_group": "C2/m", "property": "Bader charges", "method": {"name": "r²SCAN+rVV10, with Bader's analysis of the density", "program": "our DFT code", "known_error": "In our tests on over 100 crystals, our DFT code's and VASP's mean charges of an element differed by 0.01 e in the median, and by about 0.3 e at most, in perchlorates, where our DFT code's match a calculation with all the electrons."}, "notes": ["A Bader charge is not an oxidation state: in a salt it's usually smaller, and in an alloy it also counts how the atoms share the space.", "Our own script averages the atoms' charges, and gives any maximum of the density on a bond between two like atoms of a non-metal or metalloid to those atoms.", "The values leave out spin–orbit coupling.", "The remaining notes are on the crystal's structure and ground state.", "A partly filled 5f shell has several states in r²SCAN, and a calculation can end in one that is up to 0.1 eV per atom above the lowest, with another gap and another ranking of the magnetic orders.", "With spin–orbit coupling a gap in r²SCAN+rVV10 is usually too narrow, so it needn't be nearer the real one than the gap without.", "r²SCAN+rVV10 can choose the wrong magnetic order, or give one to a crystal that really has none."], "caution": "The crystal's structure or ground state is in some doubt; see the notes after the results.", "values": {"mean_charges_e": {"Ca": 1.46, "Th": 2.08, "Pu": 1.7, "P": -1.7}, "mean_basin_volumes_Å3": {"Ca": 14.0, "Th": 21.9, "Pu": 20.3, "P": 32.2}}, "structure": {"cell": {"a": 7.193, "b": 12.429, "c": 7.102, "beta": 109.63}, "sites": [["Ca", "2a", 0, 0, 0], ["Ca", "4g", 0, 0.3326, 0], ["Th", "4h", 0, 0.1661, 0.5], ["Pu", "2d", 0, 0.5, 0.5], ["P", "4i", 0.252, 0, 0.7366], ["P", "8j", 0.2424, 0.337, 0.7369]], "relaxed_in": "r²SCAN+rVV10", "starting_structure": "a calculated one from the Alexandria database"}, "ground_state": {"method": "r²SCAN+rVV10", "program": "our DFT code", "energy_above_hull_meV_per_atom": 12, "magnetic_order": "antiferromagnetic"}, "notes_on_the_results": {"notes": ["The remaining notes are on the crystal's structure and ground state.", "The ground state's moments on plutonium are the spins alone, without the orbital moments that spin–orbit coupling brings. The real moments on plutonium, and their order, may be quite different, or they may vanish.", "In r²SCAN+rVV10, a gap as narrow as this crystal's is often half the real one, or less."]}, "run_times": {"this_property": ["Our DFT code, r²SCAN+rVV10 single point with Bader charges (24 atoms, 80 k-points, spin-polarised): 5.5 min on 16 vCPUs (Intel Xeon)."]}}